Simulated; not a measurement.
{"material": "InP₃ on GaAs(110)", "family": "metallic compounds on III–V and II–VI semiconductors", "design": {"semiconductor": "GaAs", "face": "(110)", "contact": "InP3"}, "name": "InP₃ on GaAs(110)", "semiconductor": "GaAs", "semiconductor_face": "(110)", "contact": "InP3", "contact_structure": "relaxed from COD 1536650", "contact_space_group": "R-3m", "spin": "none, so any magnetic order is left out", "terminating_element": null, "segregated_element": null, "method": "Periodic cells of alternating semiconductor and contact, each with two interfaces and its own orientation of the contact, which takes the strain. The learned potential PET-MAD chose each cell's endings and arrangement. Our DFT code then relaxed all but the semiconductor's middle in r²SCAN (PAW, 480 eV). A barrier joins r²SCAN's Fermi level to the bulk's HSE06 band edges through the electrostatic potential in that middle, with spin–orbit coupling in the valence edge. It and the interface energy are means of the cell's two interfaces. The interface energy is against the bulk semiconductor and the strained contact, whose strain energy is the learned potential's, at the chemical potentials given, which are in the middle of any range that is left free, and against the pure element for any added atoms. That with no reservoir has each cell at the potentials that favour it least, of those that the two crystals allow. A relaxation has settled once its forces are under 0.12 eV/Å and the next step promises under 0.03 eV, or once they are under 0.35 eV/Å and two steps have gained under 0.03 eV.", "check_against_measurements": {"summary": "This method failed its comparison with measurements on such contacts. Against 47 published barriers of cleanly laid contacts on III–V crystals, nearly all pure metals and two on an antimony-covered face, it was 0.30 eV off (root mean square), and 0.19 eV too low on average. The difference between two contacts on one crystal was 0.22 eV off, which is worse than the 0.17 eV of predicting none, though the difference between two semiconductors under one metal did beat that. These compounds, the ordered alloys and interface energies are unchecked. So these values are this method's, and aren't known to be a real contact's.", "properties": {}}, "notes": ["arsenic's chemical potential is against its layers as r²SCAN relaxed them, which lie much further apart than in grey arsenic", "every interface is clean and at 0 K; the search lets the outer 3 to 4 Å of each crystal mix, which for a reactive metal can take up most or all of the contact, as that may be only 11 Å thick", "the search is short and can miss the lowest arrangement, and the barriers have no image lowering or band bending", "the k-mesh is shifted to leave out the zone's centre, so states at a band's very edge aren't sampled; a negative barrier means that the Fermi level lies in the band, and its size is rough", "VASP supplied the band edges' small steps from the k-mesh to the true extrema, and the spin–orbit shift"], "electron_barrier_eV": 0.59, "hole_barrier_eV": 0.64, "hse06_band_gap_eV": 1.23, "interface_energy_J_per_m2": 0.78, "interface_energy_with_no_reservoir_J_per_m2": 0.84, "values_are": "means over the cells", "cells_without_a_result": 0, "barrier_standard_error_eV": 0.1, "barrier_standard_error_is": "from the difference between a cell's two interfaces", "chemical_potentials_against_the_elements_eV": {"Ga": -0.45, "As": -0.45, "In": -0.29, "P": -0.1}, "cells": [{"contact_face": "(10-11)", "contact_strains_percent": [1.0, 0.4], "area_angstrom2": 90.9, "formula": "As56Ga56In19P53", "electron_barrier_eV": 0.54, "hole_barrier_eV": 0.68, "interface_energy_J_per_m2": 0.7, "rough_electron_barriers_at_the_semiconductors_upper_and_lower_faces_from_the_field_in_its_middle_eV": [0.63, 0.45], "k_mesh": [4, 2, 1], "largest_force_eV_per_angstrom": 0.059, "relaxation_settled": true, "thickest_mixed_layer_angstrom": 0.0, "contact_atoms": 72, "contact_atoms_over_3.6_angstrom_from_the_semiconductors": 54, "structure_from_the_learned_potential": {"lattice_angstrom": [[-8.019, 0.0, 0.0], [-4.01, -11.341, 0.0], [-0.968, -3.53, 45.384]], "species": ["P", "P", "P", "P", "P", "P", "P", "In", "In", "P", "In", "P", "P", "In", "P", "P", "P", "In", "In", "P", "P", "P", "P", "As", "Ga", "Ga", "As", "Ga", "As", "Ga", "As", "As", "As", "Ga", "As", "As", "Ga", "Ga", "Ga", "Ga", "Ga", "Ga", "Ga", "As", "As", "As", "As", "Ga", "As", "Ga", "As", "Ga", "As", "Ga", "As", "Ga", "As", "Ga", "As", "Ga", "As", "Ga", "As", "Ga", "As", "Ga", "As", "Ga", "As", "Ga", "As", "Ga", "As", "Ga", "As", "Ga", "As", "Ga", "As", "Ga", "As", "Ga", "As", "Ga", "As", "Ga", "As", "Ga", "As", "Ga", "As", "Ga", "As", "Ga", "As", "Ga", "As", "Ga", "As", "Ga", "As", "Ga", "As", "As", "As", "As", "As", "Ga", "Ga", "Ga", "Ga", "Ga", "Ga", "Ga", "As", "Ga", "As", "As", "As", "As", "Ga", "Ga", "As", "As", "As", "Ga", "Ga", "Ga", "As", "As", "Ga", "Ga", "Ga", "As", "As", "P", "In", "P", "P", "P", "P", "In", "In", "P", "P", "P", "In", "P", "P", "In", "In", "P", "In", "P", "P", "P", "P", "P", "P", "P", "In", "In", "In", "P", "P", "P", "P", "P", "P", "P", "P", "P", "P", "P", "P", "P", "P", "P", "P", "P", "P", "In", "In", "In"], "cartesian_positions_angstrom": [[-6.162, -1.044, -17.644], [-2.195, -1.447, -17.676], [-6.137, -5.239, -17.574], [-6.195, -8.55, -17.5], [-2.166, -4.829, -17.645], [-10.194, -9.084, -17.522], [-3.603, -3.149, -17.563], [-7.792, -3.18, -17.487], [-7.819, -10.673, -17.405], [-11.622, -10.773, -17.254], [-3.811, -6.991, -17.249], [-7.597, -6.843, -17.111], [-7.954, -2.696, -14.969], [-3.831, -3.037, -15.054], [-7.891, -10.197, -14.717], [-4.891, -7.592, -14.476], [-9.772, -9.091, -14.36], [-7.203, -6.278, -14.451], [-7.441, 0.083, -14.479], [-6.235, -3.836, -14.132], [-1.564, -3.939, -14.097], [-5.768, -9.624, -13.94], [-4.531, -0.8, -14.015], [-4.084, -7.261, -12.179], [-9.954, -8.5, -12.113], [-1.785, -2.748, -12.072], [-7.959, -7.106, -12.01], [-6.127, -2.815, -11.959], [-7.931, -1.184, -12.025], [-6.075, -8.634, -11.782], [-3.98, -1.521, -11.898], [-1.973, -4.229, -10.099], [-10.023, -9.87, -10.049], [-4.007, -5.619, -10.168], [-6.032, -4.265, -10.024], [-6.019, -10.02, -9.859], [-8.013, -5.674, -10.033], [-4.058, 0.027, -9.958], [-7.97, 0.011, -9.948], [-2.004, -2.861, -8.039], [-10.019, -8.486, -8.022], [-6.009, -2.854, -8.005], [-6.011, -8.471, -7.982], [-4.0, -7.052, -8.103], [-4.017, -1.446, -8.011], [-8.02, -7.075, -8.019], [-8.008, -1.448, -7.997], [-8.019, -5.671, -6.015], [-10.024, -9.924, -6.015], [-4.01, -5.671, -6.015], [-6.015, -9.924, -6.015], [-4.01, 0.0, -6.015], [-6.015, -4.253, -6.015], [0.0, 0.0, -6.015], [-2.005, -4.253, -6.015], [-6.015, -2.835, -4.01], [-8.019, -7.088, -4.01], [-2.005, -2.835, -4.01], [-4.01, -7.088, -4.01], [-6.015, -8.506, -4.01], [-4.01, -1.418, -4.01], [-10.024, -8.506, -4.01], [-8.019, -1.418, -4.01], [-4.01, 0.0, -2.005], [-6.015, -4.253, -2.005], [0.0, 0.0, -2.005], [-2.005, -4.253, -2.005], [-4.01, -5.671, -2.005], [-6.015, -9.924, -2.005], [-8.019, -5.671, -2.005], [-10.024, -9.924, -2.005], [-6.015, -8.506, 0.0], [-4.01, -1.418, 0.0], [-10.024, -8.506, 0.0], [-8.019, -1.418, 0.0], [-2.005, -2.835, 0.0], [-4.01, -7.088, 0.0], [-6.015, -2.835, 0.0], [-8.019, -7.088, 0.0], [-4.01, -5.671, 2.005], [-6.015, -9.924, 2.005], [-8.019, -5.671, 2.005], [-10.024, -9.924, 2.005], [0.0, 0.0, 2.005], [-2.005, -4.253, 2.005], [-4.01, 0.0, 2.005], [-6.015, -4.253, 2.005], [-2.005, -2.835, 4.01], [-4.01, -7.088, 4.01], [-6.015, -2.835, 4.01], [-8.019, -7.088, 4.01], [-10.024, -8.506, 4.01], [-8.019, -1.418, 4.01], [-6.015, -8.506, 4.01], [-4.01, -1.418, 4.01], [0.0, 0.0, 6.015], [-2.005, -4.253, 6.015], [-4.01, 0.0, 6.015], [-6.015, -4.253, 6.015], [-8.019, -5.671, 6.015], [-10.024, -9.924, 6.015], [-4.01, -5.671, 6.015], [-6.015, -9.924, 6.015], [-8.026, -1.434, 7.981], [-8.012, -7.078, 8.027], [-4.024, -7.098, 8.027], [-4.009, -1.404, 8.053], [-10.017, -8.487, 7.982], [-2.022, -2.841, 8.022], [-6.006, -2.835, 8.039], [-6.026, -8.522, 8.041], [-8.018, 0.009, 9.942], [-8.007, -5.656, 10.037], [-4.054, -5.688, 10.042], [-10.014, -9.908, 9.953], [-4.005, -0.012, 10.101], [-2.036, -4.3, 10.005], [-6.018, -4.237, 10.076], [-6.015, -9.913, 10.087], [-8.04, -1.506, 11.854], [-10.028, -8.409, 11.879], [-2.023, -2.878, 11.98], [-8.003, -7.028, 12.073], [-4.027, -7.042, 12.103], [-4.019, -1.463, 12.142], [-6.009, -2.882, 12.153], [-6.041, -8.504, 12.139], [-0.214, 0.081, 13.645], [-10.134, -10.033, 13.626], [-1.855, -4.261, 14.058], [-4.002, -5.626, 14.148], [-4.112, 0.004, 14.133], [-7.823, -5.678, 14.149], [-6.13, -9.891, 14.193], [-5.918, -4.164, 14.327], [-7.93, -1.428, 15.398], [-10.195, -8.634, 15.744], [-1.82, -2.555, 15.736], [-7.945, -7.134, 16.03], [-3.929, -6.795, 16.228], [-4.385, -0.617, 16.5], [-6.164, -2.813, 16.888], [-6.116, -10.093, 17.105], [-5.939, -7.409, 17.139], [-10.016, -10.649, 17.274], [-7.988, -0.303, 17.253], [-9.682, -5.905, 17.541], [-8.948, -3.506, 17.497], [-6.117, -2.84, 19.752], [-1.941, -2.751, 19.785], [-5.905, -6.636, 19.761], [-6.197, -10.362, 19.807], [-9.938, -10.415, 19.906], [-10.147, -6.596, 19.955], [-3.562, -8.283, 20.048], [-3.585, -0.713, 20.05], [-7.504, -4.538, 20.067], [-7.606, -8.716, 20.145], [-3.559, -4.928, 20.146], [-7.572, -1.194, 20.145], [-5.314, -2.845, 22.644], [-5.303, -10.456, 22.664], [-9.292, -6.648, 22.657], [-9.102, -2.882, 22.55], [-9.089, -10.44, 22.576], [-5.124, -6.651, 22.534], [-7.659, -1.23, 22.348], [-7.68, -8.753, 22.345], [-3.71, -4.962, 22.335], [-7.658, -4.538, 22.275], [-3.654, -0.755, 22.265], [-3.693, -8.309, 22.26], [-7.063, -1.217, 25.638], [-7.025, -8.826, 25.613], [-3.044, -4.971, 25.514], [-7.01, -4.526, 25.547], [-3.026, -0.736, 25.676], [-3.034, -8.394, 25.533], [-5.608, -2.845, 25.299], [-5.57, -10.457, 25.341], [-9.664, -6.674, 25.303], [-1.374, -2.892, 25.242], [-9.384, -10.479, 25.217], [-5.473, -6.681, 25.152]]}, "structure_relaxed_in_r2scan": {"lattice_angstrom": [[-8.019, 0.0, 0.0], [-4.01, -11.341, 0.0], [-0.976, -3.529, 45.399]], "species": ["P", "P", "P", "P", "P", "P", "P", "In", "In", "P", "In", "P", "P", "In", "P", "P", "P", "In", "In", "P", "P", "P", "P", "As", "Ga", "Ga", "As", "Ga", "As", "Ga", "As", "As", "As", "Ga", "As", "As", "Ga", "Ga", "Ga", "Ga", "Ga", "Ga", "Ga", "As", "As", "As", "As", "Ga", "As", "Ga", "As", "Ga", "As", "Ga", "As", "Ga", "As", "Ga", "As", "Ga", "As", "Ga", "As", "Ga", "As", "Ga", "As", "Ga", "As", "Ga", "As", "Ga", "As", "Ga", "As", "Ga", "As", "Ga", "As", "Ga", "As", "Ga", "As", "Ga", "As", "Ga", "As", "Ga", "As", "Ga", "As", "Ga", "As", "Ga", "As", "Ga", "As", "Ga", "As", "Ga", "As", "Ga", "As", "As", "As", "As", "As", "Ga", "Ga", "Ga", "Ga", "Ga", "Ga", "Ga", "As", "Ga", "As", "As", "As", "As", "Ga", "Ga", "As", "As", "As", "Ga", "Ga", "Ga", "As", "As", "Ga", "Ga", "Ga", "As", "As", "P", "In", "P", "P", "P", "P", "In", "In", "P", "P", "P", "In", "P", "P", "In", "In", "P", "In", "P", "P", "P", "P", "P", "P", "P", "In", "In", "In", "P", "P", "P", "P", "P", "P", "P", "P", "P", "P", "P", "P", "P", "P", "P", "P", "P", "P", "In", "In", "In"], "cartesian_positions_angstrom": [[-6.17, -1.065, -17.665], [-2.21, -1.441, -17.676], [-6.15, -5.219, -17.601], [-6.197, -8.543, -17.509], [-2.18, -4.826, -17.65], [-10.213, -9.099, -17.528], [-3.618, -3.146, -17.55], [-7.797, -3.166, -17.503], [-7.812, -10.663, -17.386], [-11.628, -10.795, -17.25], [-3.795, -6.987, -17.296], [-7.593, -6.824, -17.135], [-7.962, -2.721, -14.988], [-3.832, -3.072, -15.038], [-7.888, -10.198, -14.716], [-4.892, -7.568, -14.456], [-9.76, -9.102, -14.346], [-7.199, -6.272, -14.486], [-7.393, 0.06, -14.512], [-6.245, -3.845, -14.124], [-1.548, -3.966, -14.08], [-5.76, -9.61, -13.94], [-4.533, -0.815, -14.022], [-4.08, -7.262, -12.166], [-9.949, -8.51, -12.112], [-1.781, -2.745, -12.072], [-7.963, -7.09, -12.019], [-6.135, -2.801, -11.956], [-7.933, -1.153, -12.025], [-6.08, -8.635, -11.786], [-3.978, -1.526, -11.899], [-1.968, -4.224, -10.093], [-10.021, -9.866, -10.033], [-4.012, -5.614, -10.178], [-6.035, -4.251, -10.015], [-6.028, -10.023, -9.854], [-8.01, -5.672, -10.036], [-4.068, 0.014, -9.966], [-7.972, 0.018, -9.936], [-2.005, -2.861, -8.038], [-10.021, -8.48, -8.018], [-6.009, -2.85, -8.003], [-6.01, -8.468, -7.984], [-4.0, -7.048, -8.102], [-4.016, -1.445, -8.004], [-8.021, -7.072, -8.017], [-8.009, -1.445, -7.989], [-8.019, -5.671, -6.015], [-10.024, -9.924, -6.015], [-4.01, -5.671, -6.015], [-6.015, -9.924, -6.015], [-4.01, 0.0, -6.015], [-6.015, -4.253, -6.015], [0.0, 0.0, -6.015], [-2.005, -4.253, -6.015], [-6.015, -2.835, -4.01], [-8.019, -7.088, -4.01], [-2.005, -2.835, -4.01], [-4.01, -7.088, -4.01], [-6.015, -8.506, -4.01], [-4.01, -1.418, -4.01], [-10.024, -8.506, -4.01], [-8.019, -1.418, -4.01], [-4.01, 0.0, -2.005], [-6.015, -4.253, -2.005], [0.0, 0.0, -2.005], [-2.005, -4.253, -2.005], [-4.01, -5.671, -2.005], [-6.015, -9.924, -2.005], [-8.019, -5.671, -2.005], [-10.024, -9.924, -2.005], [-6.015, -8.506, 0.0], [-4.01, -1.418, 0.0], [-10.024, -8.506, 0.0], [-8.019, -1.418, 0.0], [-2.005, -2.835, 0.0], [-4.01, -7.088, 0.0], [-6.015, -2.835, 0.0], [-8.019, -7.088, 0.0], [-4.01, -5.671, 2.005], [-6.015, -9.924, 2.005], [-8.019, -5.671, 2.005], [-10.024, -9.924, 2.005], [0.0, 0.0, 2.005], [-2.005, -4.253, 2.005], [-4.01, 0.0, 2.005], [-6.015, -4.253, 2.005], [-2.005, -2.835, 4.01], [-4.01, -7.088, 4.01], [-6.015, -2.835, 4.01], [-8.019, -7.088, 4.01], [-10.024, -8.506, 4.01], [-8.019, -1.418, 4.01], [-6.015, -8.506, 4.01], [-4.01, -1.418, 4.01], [0.0, 0.0, 6.015], [-2.005, -4.253, 6.015], [-4.01, 0.0, 6.015], [-6.015, -4.253, 6.015], [-8.019, -5.671, 6.015], [-10.024, -9.924, 6.015], [-4.01, -5.671, 6.015], [-6.015, -9.924, 6.015], [-8.024, -1.433, 7.976], [-8.008, -7.079, 8.024], [-4.021, -7.1, 8.022], [-4.006, -1.402, 8.049], [-10.012, -8.488, 7.982], [-2.019, -2.84, 8.022], [-6.004, -2.832, 8.037], [-6.023, -8.523, 8.04], [-8.01, 0.015, 9.933], [-7.997, -5.66, 10.036], [-4.049, -5.687, 10.034], [-10.005, -9.908, 9.948], [-3.998, -0.01, 10.098], [-2.026, -4.302, 9.997], [-6.013, -4.233, 10.065], [-6.006, -9.912, 10.08], [-8.03, -1.492, 11.84], [-10.008, -8.406, 11.879], [-2.013, -2.873, 11.967], [-7.98, -7.036, 12.066], [-4.007, -7.038, 12.086], [-4.009, -1.461, 12.124], [-6.004, -2.876, 12.146], [-6.013, -8.506, 12.136], [-0.201, 0.078, 13.659], [-10.108, -10.045, 13.613], [-1.831, -4.255, 14.032], [-3.986, -5.601, 14.122], [-4.089, -0.009, 14.135], [-7.803, -5.665, 14.138], [-6.121, -9.887, 14.19], [-5.906, -4.138, 14.311], [-7.916, -1.456, 15.382], [-10.161, -8.649, 15.737], [-1.82, -2.55, 15.689], [-7.942, -7.106, 16.038], [-3.917, -6.802, 16.193], [-4.373, -0.598, 16.492], [-6.179, -2.821, 16.972], [-6.12, -10.143, 17.127], [-5.935, -7.44, 17.175], [-10.002, -10.64, 17.282], [-7.974, -0.323, 17.25], [-9.715, -5.866, 17.539], [-9.004, -3.468, 17.491], [-6.118, -2.864, 19.811], [-1.936, -2.765, 19.831], [-5.928, -6.635, 19.797], [-6.222, -10.363, 19.813], [-9.964, -10.442, 19.918], [-10.152, -6.604, 19.947], [-3.554, -8.302, 20.054], [-3.58, -0.727, 20.08], [-7.514, -4.555, 20.094], [-7.62, -8.708, 20.153], [-3.558, -4.925, 20.155], [-7.587, -1.206, 20.144], [-5.322, -2.842, 22.659], [-5.315, -10.451, 22.665], [-9.303, -6.634, 22.664], [-9.103, -2.874, 22.575], [-9.099, -10.434, 22.587], [-5.124, -6.656, 22.543], [-7.683, -1.21, 22.349], [-7.706, -8.736, 22.349], [-3.73, -4.956, 22.344], [-7.67, -4.548, 22.297], [-3.673, -0.764, 22.289], [-3.707, -8.328, 22.26], [-7.066, -1.217, 25.652], [-7.019, -8.798, 25.599], [-3.046, -4.968, 25.526], [-7.01, -4.539, 25.545], [-3.028, -0.744, 25.687], [-3.038, -8.392, 25.543], [-5.618, -2.845, 25.309], [-5.592, -10.453, 25.335], [-9.679, -6.677, 25.298], [-1.389, -2.886, 25.245], [-9.414, -10.472, 25.227], [-5.462, -6.672, 25.156]]}}, {"contact_face": "(10-11)", "contact_strains_percent": [5.2, -3.7], "area_angstrom2": 91.0, "formula": "As52Ga52In18P47", "electron_barrier_eV": 0.7, "hole_barrier_eV": 0.52, "interface_energy_J_per_m2": 0.67, "rough_electron_barriers_at_the_semiconductors_upper_and_lower_faces_from_the_field_in_its_middle_eV": [0.43, 0.97], "k_mesh": [6, 2, 1], "largest_force_eV_per_angstrom": 0.1, "relaxation_settled": true, "thickest_mixed_layer_angstrom": 0.0, "contact_atoms": 65, "contact_atoms_over_3.6_angstrom_from_the_semiconductors": 49, "structure_from_the_learned_potential": {"lattice_angstrom": [[0.0, 5.671, 0.0], [-16.039, 0.0, 0.0], [1.457, 1.526, 41.72]], "species": ["P", "P", "P", "P", "P", "P", "P", "In", "P", "P", "In", "In", "In", "P", "P", "In", "P", "P", "In", "P", "P", "Ga", "Ga", "As", "As", "Ga", "Ga", "As", "As", "As", "As", "Ga", "Ga", "As", "As", "Ga", "Ga", "Ga", "Ga", "Ga", "Ga", "As", "As", "As", "As", "Ga", "As", "Ga", "As", "Ga", "As", "Ga", "As", "Ga", "As", "Ga", "As", "Ga", "As", "Ga", "As", "Ga", "As", "Ga", "As", "Ga", "As", "Ga", "As", "Ga", "As", "Ga", "As", "Ga", "As", "Ga", "As", "Ga", "As", "Ga", "As", "Ga", "As", "Ga", "As", "Ga", "As", "Ga", "As", "Ga", "As", "Ga", "As", "Ga", "As", "Ga", "As", "Ga", "As", "Ga", "As", "As", "As", "As", "As", "Ga", "Ga", "Ga", "Ga", "Ga", "Ga", "Ga", "Ga", "As", "As", "As", "As", "As", "As", "Ga", "As", "As", "Ga", "Ga", "Ga", "In", "In", "P", "P", "P", "In", "P", "P", "In", "P", "In", "In", "P", "P", "P", "P", "P", "P", "P", "P", "In", "In", "In", "P", "P", "P", "P", "P", "P", "P", "P", "P", "P", "P", "P", "P", "P", "P", "P", "P", "P", "In", "In", "In"], "cartesian_positions_angstrom": [[-15.894, 5.519, -17.278], [-10.495, 5.486, -16.963], [-5.163, 5.435, -17.028], [-7.511, 3.047, -17.042], [-2.227, 3.087, -17.241], [-12.848, 3.105, -16.908], [-2.044, 5.294, -17.086], [-15.526, 2.525, -16.95], [-7.356, 5.236, -16.775], [-12.669, 5.32, -16.587], [-10.133, 2.545, -16.511], [-4.855, 2.454, -16.578], [-2.023, 5.669, -14.526], [-15.646, 2.818, -14.353], [-10.076, 1.53, -14.119], [-7.832, 0.262, -14.259], [-1.757, 2.507, -14.14], [-5.52, 1.466, -13.954], [-12.617, 0.521, -13.935], [-4.442, 5.188, -13.889], [-15.624, 4.977, -13.883], [-10.004, 2.875, -12.215], [-13.917, 2.546, -12.263], [-7.928, 4.202, -12.184], [-12.075, 4.209, -12.174], [-5.94, 2.741, -11.974], [-1.939, 2.987, -11.885], [-4.055, 4.288, -11.782], [-15.857, 4.199, -11.708], [-10.038, 1.392, -10.166], [-13.962, 1.41, -10.046], [-8.052, 5.6, -10.124], [-12.029, 5.567, -10.104], [-6.08, 1.397, -9.962], [-2.007, 1.446, -9.987], [-15.98, 5.783, -9.895], [-4.047, 5.771, -9.869], [-10.024, 2.764, -8.087], [-13.982, 2.844, -8.039], [-6.069, 2.858, -7.999], [-1.993, 2.86, -7.992], [-8.062, 4.257, -8.048], [-11.987, 4.245, -8.033], [-16.015, 4.249, -7.992], [-4.022, 4.236, -7.982], [-12.029, 0.0, -6.015], [-14.034, 1.418, -6.015], [-8.019, 0.0, -6.015], [-10.024, 1.418, -6.015], [-4.01, 0.0, -6.015], [-6.015, 1.418, -6.015], [0.0, 0.0, -6.015], [-2.005, 1.418, -6.015], [-10.024, 2.835, -4.01], [-12.029, 4.253, -4.01], [-6.015, 2.835, -4.01], [-8.019, 4.253, -4.01], [-2.005, 2.835, -4.01], [-4.01, 4.253, -4.01], [-14.034, 2.835, -4.01], [0.0, 4.253, -4.01], [-8.019, 0.0, -2.005], [-10.024, 1.418, -2.005], [-4.01, 0.0, -2.005], [-6.015, 1.418, -2.005], [0.0, 0.0, -2.005], [-2.005, 1.418, -2.005], [-12.029, 0.0, -2.005], [-14.034, 1.418, -2.005], [-6.015, 2.835, 0.0], [-8.019, 4.253, 0.0], [-2.005, 2.835, 0.0], [-4.01, 4.253, 0.0], [-14.034, 2.835, 0.0], [0.0, 4.253, 0.0], [-10.024, 2.835, 0.0], [-12.029, 4.253, 0.0], [-4.01, 0.0, 2.005], [-6.015, 1.418, 2.005], [0.0, 0.0, 2.005], [-2.005, 1.418, 2.005], [-12.029, 0.0, 2.005], [-14.034, 1.418, 2.005], [-8.019, 0.0, 2.005], [-10.024, 1.418, 2.005], [-2.005, 2.835, 4.01], [-4.01, 4.253, 4.01], [-14.034, 2.835, 4.01], [0.0, 4.253, 4.01], [-10.024, 2.835, 4.01], [-12.029, 4.253, 4.01], [-6.015, 2.835, 4.01], [-8.019, 4.253, 4.01], [0.0, 0.0, 6.015], [-2.005, 1.418, 6.015], [-12.029, 0.0, 6.015], [-14.034, 1.418, 6.015], [-8.019, 0.0, 6.015], [-10.024, 1.418, 6.015], [-4.01, 0.0, 6.015], [-6.015, 1.418, 6.015], [-8.024, 4.237, 8.004], [-0.015, 4.244, 7.991], [-3.998, 4.252, 8.024], [-12.032, 4.254, 8.04], [-14.04, 2.854, 8.012], [-6.003, 2.836, 8.02], [-10.035, 2.826, 8.035], [-2.012, 2.814, 8.034], [-8.014, 5.663, 9.986], [0.004, 5.669, 9.963], [-12.078, 5.699, 10.026], [-3.968, 5.664, 10.032], [-5.989, 1.377, 10.005], [-14.052, 1.431, 10.017], [-10.044, 1.385, 10.058], [-1.986, 1.449, 10.078], [-8.046, 4.119, 11.884], [-12.138, 4.195, 12.013], [-6.019, 2.798, 11.984], [-15.986, 4.289, 11.967], [-4.036, 4.265, 12.056], [-10.115, 2.772, 12.068], [-14.186, 2.666, 12.137], [-1.987, 2.94, 12.089], [-15.518, 0.505, 13.747], [-3.935, 0.253, 14.113], [-6.07, 1.728, 14.075], [-1.802, 1.646, 14.015], [-12.365, 5.06, 14.193], [-7.709, 5.503, 14.05], [-10.337, 2.209, 14.339], [-10.24, 5.755, 14.652], [-12.949, 2.477, 14.804], [-15.069, 5.36, 16.22], [-1.512, 2.527, 16.447], [-6.598, 2.383, 16.649], [-4.178, 5.259, 16.639], [-9.781, 5.71, 16.825], [-6.384, 5.023, 16.818], [-14.889, 1.849, 16.659], [-9.202, 2.154, 17.071], [-1.171, 5.115, 16.752], [-4.02, 1.751, 17.133], [-11.863, 0.354, 17.517], [-14.441, 4.511, 19.426], [-9.005, 4.514, 19.716], [-3.705, 4.526, 19.548], [-0.863, 1.692, 19.23], [-11.511, 1.584, 19.354], [-6.266, 1.622, 19.493], [-14.704, 1.863, 18.88], [-9.265, 1.869, 19.266], [-4.055, 1.813, 19.311], [-1.068, 5.169, 18.948], [-11.734, 5.034, 19.455], [-6.449, 5.124, 19.051], [-14.317, 1.234, 22.25], [-8.977, 1.164, 22.567], [-3.678, 1.159, 22.49], [-0.7, 4.496, 22.267], [-11.289, 4.502, 22.605], [-5.997, 4.424, 22.473], [-14.533, 4.692, 22.066], [-9.1, 4.644, 22.332], [-3.806, 4.634, 22.2], [-1.076, 1.823, 21.916], [-11.677, 1.799, 22.445], [-6.369, 1.756, 22.164]]}, "structure_relaxed_in_r2scan": {"lattice_angstrom": [[0.0, 5.671, 0.0], [-16.039, 0.0, 0.0], [1.475, 1.554, 41.712]], "species": ["P", "P", "P", "P", "P", "P", "P", "In", "P", "P", "In", "In", "In", "P", "P", "In", "P", "P", "In", "P", "P", "Ga", "Ga", "As", "As", "Ga", "Ga", "As", "As", "As", "As", "Ga", "Ga", "As", "As", "Ga", "Ga", "Ga", "Ga", "Ga", "Ga", "As", "As", "As", "As", "Ga", "As", "Ga", "As", "Ga", "As", "Ga", "As", "Ga", "As", "Ga", "As", "Ga", "As", "Ga", "As", "Ga", "As", "Ga", "As", "Ga", "As", "Ga", "As", "Ga", "As", "Ga", "As", "Ga", "As", "Ga", "As", "Ga", "As", "Ga", "As", "Ga", "As", "Ga", "As", "Ga", "As", "Ga", "As", "Ga", "As", "Ga", "As", "Ga", "As", "Ga", "As", "Ga", "As", "Ga", "As", "As", "As", "As", "As", "Ga", "Ga", "Ga", "Ga", "Ga", "Ga", "Ga", "Ga", "As", "As", "As", "As", "As", "As", "Ga", "As", "As", "Ga", "Ga", "Ga", "In", "In", "P", "P", "P", "In", "P", "P", "In", "P", "In", "In", "P", "P", "P", "P", "P", "P", "P", "P", "In", "In", "In", "P", "P", "P", "P", "P", "P", "P", "P", "P", "P", "P", "P", "P", "P", "P", "P", "P", "P", "In", "In", "In"], "cartesian_positions_angstrom": [[-15.871, 5.507, -17.255], [-10.488, 5.461, -16.953], [-5.173, 5.415, -17.032], [-7.541, 3.027, -17.05], [-2.266, 3.069, -17.234], [-12.868, 3.07, -16.949], [-2.019, 5.288, -17.076], [-15.54, 2.495, -16.918], [-7.366, 5.228, -16.78], [-12.656, 5.293, -16.592], [-10.138, 2.516, -16.477], [-4.859, 2.414, -16.527], [-2.018, 5.674, -14.497], [-15.707, 2.825, -14.371], [-10.1, 1.515, -14.107], [-7.838, 0.281, -14.243], [-1.822, 2.537, -14.18], [-5.531, 1.48, -13.954], [-12.668, 0.506, -13.888], [-4.454, 5.196, -13.894], [-15.596, 4.973, -13.89], [-10.003, 2.867, -12.198], [-13.9, 2.528, -12.269], [-7.931, 4.216, -12.172], [-12.057, 4.208, -12.141], [-5.932, 2.772, -11.974], [-1.957, 3.006, -11.905], [-4.063, 4.307, -11.771], [-15.853, 4.193, -11.712], [-10.025, 1.399, -10.148], [-13.954, 1.415, -10.025], [-8.043, 5.61, -10.113], [-12.021, 5.58, -10.088], [-6.077, 1.409, -9.962], [-1.996, 1.461, -9.998], [-15.979, 5.784, -9.9], [-4.031, 5.789, -9.871], [-10.019, 2.773, -8.08], [-13.984, 2.85, -8.036], [-6.061, 2.864, -8.002], [-1.992, 2.864, -7.998], [-8.056, 4.26, -8.041], [-11.983, 4.247, -8.021], [-16.016, 4.255, -7.99], [-4.018, 4.245, -7.983], [-12.029, 0.0, -6.015], [-14.034, 1.418, -6.015], [-8.019, 0.0, -6.015], [-10.024, 1.418, -6.015], [-4.01, 0.0, -6.015], [-6.015, 1.418, -6.015], [0.0, 0.0, -6.015], [-2.005, 1.418, -6.015], [-10.024, 2.835, -4.01], [-12.029, 4.253, -4.01], [-6.015, 2.835, -4.01], [-8.019, 4.253, -4.01], [-2.005, 2.835, -4.01], [-4.01, 4.253, -4.01], [-14.034, 2.835, -4.01], [0.0, 4.253, -4.01], [-8.019, 0.0, -2.005], [-10.024, 1.418, -2.005], [-4.01, 0.0, -2.005], [-6.015, 1.418, -2.005], [0.0, 0.0, -2.005], [-2.005, 1.418, -2.005], [-12.029, 0.0, -2.005], [-14.034, 1.418, -2.005], [-6.015, 2.835, 0.0], [-8.019, 4.253, 0.0], [-2.005, 2.835, 0.0], [-4.01, 4.253, 0.0], [-14.034, 2.835, 0.0], [0.0, 4.253, 0.0], [-10.024, 2.835, 0.0], [-12.029, 4.253, 0.0], [-4.01, 0.0, 2.005], [-6.015, 1.418, 2.005], [0.0, 0.0, 2.005], [-2.005, 1.418, 2.005], [-12.029, 0.0, 2.005], [-14.034, 1.418, 2.005], [-8.019, 0.0, 2.005], [-10.024, 1.418, 2.005], [-2.005, 2.835, 4.01], [-4.01, 4.253, 4.01], [-14.034, 2.835, 4.01], [0.0, 4.253, 4.01], [-10.024, 2.835, 4.01], [-12.029, 4.253, 4.01], [-6.015, 2.835, 4.01], [-8.019, 4.253, 4.01], [0.0, 0.0, 6.015], [-2.005, 1.418, 6.015], [-12.029, 0.0, 6.015], [-14.034, 1.418, 6.015], [-8.019, 0.0, 6.015], [-10.024, 1.418, 6.015], [-4.01, 0.0, 6.015], [-6.015, 1.418, 6.015], [-8.029, 4.234, 8.002], [-0.019, 4.243, 7.989], [-4.003, 4.252, 8.023], [-12.038, 4.25, 8.039], [-14.045, 2.848, 8.009], [-6.008, 2.832, 8.019], [-10.04, 2.822, 8.031], [-2.016, 2.817, 8.026], [-8.022, 5.66, 9.986], [-0.005, 5.67, 9.959], [-12.089, 5.689, 10.029], [-3.975, 5.666, 10.026], [-5.996, 1.376, 10.005], [-14.065, 1.432, 10.014], [-10.052, 1.379, 10.044], [-1.995, 1.455, 10.071], [-8.054, 4.11, 11.873], [-12.147, 4.187, 12.015], [-6.02, 2.795, 11.983], [-15.985, 4.281, 11.955], [-4.047, 4.275, 12.046], [-10.12, 2.748, 12.065], [-14.161, 2.656, 12.155], [-2.0, 2.944, 12.081], [-15.574, 0.49, 13.75], [-3.934, 0.252, 14.118], [-6.066, 1.742, 14.079], [-1.816, 1.664, 14.013], [-12.365, 5.017, 14.21], [-7.696, 5.52, 14.017], [-10.334, 2.144, 14.32], [-10.216, 5.702, 14.659], [-12.93, 2.441, 14.809], [-15.06, 5.356, 16.202], [-1.526, 2.502, 16.477], [-6.619, 2.389, 16.672], [-4.176, 5.251, 16.633], [-9.762, 5.759, 16.86], [-6.378, 5.029, 16.803], [-14.879, 1.857, 16.621], [-9.233, 2.226, 17.06], [-1.167, 5.094, 16.74], [-4.013, 1.771, 17.106], [-11.854, 0.376, 17.532], [-14.435, 4.489, 19.472], [-8.954, 4.503, 19.722], [-3.69, 4.546, 19.562], [-0.818, 1.689, 19.236], [-11.48, 1.563, 19.398], [-6.24, 1.64, 19.485], [-14.684, 1.873, 18.847], [-9.247, 1.865, 19.252], [-4.043, 1.831, 19.284], [-1.053, 5.156, 18.932], [-11.729, 4.993, 19.44], [-6.434, 5.129, 19.032], [-14.276, 1.275, 22.269], [-8.96, 1.185, 22.564], [-3.668, 1.195, 22.479], [-0.719, 4.52, 22.261], [-11.285, 4.492, 22.564], [-6.018, 4.438, 22.459], [-14.557, 4.719, 22.086], [-9.101, 4.653, 22.313], [-3.826, 4.66, 22.19], [-1.081, 1.845, 21.952], [-11.666, 1.822, 22.497], [-6.361, 1.781, 22.164]]}}, {"contact_face": "(11-23)", "contact_strains_percent": [4.3, 0.3], "area_angstrom2": 68.2, "formula": "As45Ga46In10P27", "electron_barrier_eV": 0.51, "hole_barrier_eV": 0.72, "interface_energy_J_per_m2": 0.98, "rough_electron_barriers_at_the_semiconductors_upper_and_lower_faces_from_the_field_in_its_middle_eV": [0.44, 0.58], "k_mesh": [6, 2, 1], "largest_force_eV_per_angstrom": 0.06, "relaxation_settled": true, "thickest_mixed_layer_angstrom": 0.0, "contact_atoms": 37, "contact_atoms_over_3.6_angstrom_from_the_semiconductors": 23, "structure_from_the_learned_potential": {"lattice_angstrom": [[0.0, 5.671, 0.0], [-12.029, 0.0, 0.0], [4.996, 0.272, 42.396]], "species": ["In", "P", "P", "P", "P", "P", "In", "P", "P", "P", "Ga", "In", "Ga", "As", "As", "Ga", "Ga", "Ga", "As", "Ga", "Ga", "As", "As", "As", "Ga", "As", "As", "As", "Ga", "Ga", "Ga", "Ga", "Ga", "Ga", "As", "As", "As", "Ga", "As", "Ga", "As", "Ga", "As", "Ga", "As", "Ga", "As", "Ga", "As", "Ga", "As", "Ga", "As", "Ga", "As", "Ga", "As", "Ga", "As", "Ga", "As", "Ga", "As", "Ga", "As", "Ga", "As", "Ga", "As", "Ga", "As", "Ga", "As", "Ga", "As", "Ga", "As", "Ga", "As", "As", "As", "As", "Ga", "Ga", "Ga", "Ga", "Ga", "As", "As", "Ga", "As", "As", "As", "Ga", "Ga", "Ga", "As", "Ga", "Ga", "As", "As", "As", "In", "P", "In", "P", "P", "P", "P", "P", "In", "P", "P", "In", "P", "P", "P", "P", "In", "P", "P", "In", "P", "P", "P", "P", "In", "P"], "cartesian_positions_angstrom": [[-11.59, 1.318, -19.56], [-4.936, 5.322, -19.036], [-9.579, 3.394, -18.592], [-4.977, 3.152, -18.545], [-2.878, 2.808, -17.897], [-8.984, 5.372, -17.698], [-2.765, 0.234, -17.577], [-10.938, 0.557, -17.075], [-11.884, 4.49, -15.937], [-8.264, 4.23, -15.944], [-10.219, 2.748, -15.782], [-5.608, 3.561, -15.906], [-2.301, 3.869, -15.748], [-2.012, 1.549, -14.242], [-5.969, 1.377, -14.238], [-3.935, 5.534, -14.178], [-8.063, 5.713, -14.044], [-0.027, 5.743, -13.899], [-10.044, 1.441, -13.785], [-5.975, 2.755, -12.139], [-2.031, 2.764, -12.085], [-7.959, 4.255, -12.059], [-3.998, 4.227, -12.085], [-0.054, 4.247, -11.979], [-10.012, 2.936, -11.889], [-5.997, 1.427, -10.064], [-2.022, 1.413, -10.039], [-10.016, 1.415, -9.979], [-4.015, 5.651, -10.056], [-7.987, 5.679, -10.039], [-0.02, 5.685, -9.995], [-6.009, 2.832, -8.034], [-2.013, 2.834, -8.028], [-10.015, 2.843, -7.999], [-8.01, 4.259, -8.029], [-4.012, 4.255, -8.031], [-0.001, 4.248, -8.01], [0.0, 0.0, -6.015], [-2.005, 1.418, -6.015], [-8.019, 0.0, -6.015], [-10.024, 1.418, -6.015], [-4.01, 0.0, -6.015], [-6.015, 1.418, -6.015], [-10.024, 2.835, -4.01], [0.0, 4.253, -4.01], [-6.015, 2.835, -4.01], [-8.019, 4.253, -4.01], [-2.005, 2.835, -4.01], [-4.01, 4.253, -4.01], [-8.019, 0.0, -2.005], [-10.024, 1.418, -2.005], [-4.01, 0.0, -2.005], [-6.015, 1.418, -2.005], [0.0, 0.0, -2.005], [-2.005, 1.418, -2.005], [-6.015, 2.835, 0.0], [-8.019, 4.253, 0.0], [-2.005, 2.835, 0.0], [-4.01, 4.253, 0.0], [-10.024, 2.835, 0.0], [-12.029, 4.253, 0.0], [-4.01, 0.0, 2.005], [-6.015, 1.418, 2.005], [0.0, 0.0, 2.005], [-2.005, 1.418, 2.005], [-8.019, 0.0, 2.005], [-10.024, 1.418, 2.005], [-2.005, 2.835, 4.01], [-4.01, 4.253, 4.01], [-10.024, 2.835, 4.01], [-12.029, 4.253, 4.01], [-6.015, 2.835, 4.01], [-8.019, 4.253, 4.01], [0.0, 0.0, 6.015], [-2.005, 1.418, 6.015], [-8.019, 0.0, 6.015], [-10.024, 1.418, 6.015], [-4.01, 0.0, 6.015], [-6.015, 1.418, 6.015], [-0.007, 4.237, 7.99], [-8.013, 4.248, 8.015], [-4.013, 4.257, 8.039], [-10.015, 2.837, 8.013], [-6.009, 2.827, 8.037], [-2.024, 2.831, 8.027], [-0.006, 5.704, 9.933], [-8.01, 5.657, 10.019], [-10.021, 1.418, 10.015], [-6.011, 1.401, 10.058], [-4.027, 5.648, 10.068], [-2.024, 1.421, 10.056], [-7.978, 4.156, 11.988], [-0.003, 4.327, 11.928], [-10.046, 2.874, 11.997], [-5.989, 2.696, 12.148], [-1.999, 2.917, 12.016], [-4.039, 4.228, 12.101], [-8.056, 5.776, 13.755], [-11.993, 5.792, 13.88], [-10.001, 1.512, 14.022], [-6.196, 1.558, 14.342], [-1.948, 1.548, 14.118], [-4.127, 5.582, 14.412], [-11.712, 4.219, 15.528], [-8.541, 2.117, 16.286], [-1.438, 3.029, 15.89], [-8.304, 4.946, 16.418], [-3.484, 3.797, 16.318], [-6.312, 4.807, 17.375], [-6.435, 2.667, 17.917], [-11.974, 5.423, 17.74], [-12.432, 2.28, 17.727], [-9.522, 4.901, 18.316], [-4.025, 1.88, 18.54], [-9.597, 2.748, 18.788], [-3.534, 4.956, 18.238], [-7.615, 2.575, 19.759], [-1.732, 4.756, 19.464], [-7.331, 5.555, 19.795], [-1.596, 2.553, 19.56], [-4.984, 6.048, 21.11], [-11.044, 2.712, 21.096], [-4.879, 3.88, 21.594], [-10.786, 5.643, 21.502], [-2.878, 3.418, 22.456], [-8.702, 5.427, 22.266], [-2.369, 6.195, 22.101], [-8.727, 3.254, 22.67]]}, "structure_relaxed_in_r2scan": {"lattice_angstrom": [[0.0, 5.671, 0.0], [-12.029, 0.0, 0.0], [5.024, 0.23, 42.362]], "species": ["In", "P", "P", "P", "P", "P", "In", "P", "P", "P", "Ga", "In", "Ga", "As", "As", "Ga", "Ga", "Ga", "As", "Ga", "Ga", "As", "As", "As", "Ga", "As", "As", "As", "Ga", "Ga", "Ga", "Ga", "Ga", "Ga", "As", "As", "As", "Ga", "As", "Ga", "As", "Ga", "As", "Ga", "As", "Ga", "As", "Ga", "As", "Ga", "As", "Ga", "As", "Ga", "As", "Ga", "As", "Ga", "As", "Ga", "As", "Ga", "As", "Ga", "As", "Ga", "As", "Ga", "As", "Ga", "As", "Ga", "As", "Ga", "As", "Ga", "As", "Ga", "As", "As", "As", "As", "Ga", "Ga", "Ga", "Ga", "Ga", "As", "As", "Ga", "As", "As", "As", "Ga", "Ga", "Ga", "As", "Ga", "Ga", "As", "As", "As", "In", "P", "In", "P", "P", "P", "P", "P", "In", "P", "P", "In", "P", "P", "P", "P", "In", "P", "P", "In", "P", "P", "P", "P", "In", "P"], "cartesian_positions_angstrom": [[-11.643, 1.368, -19.477], [-4.952, 5.391, -19.007], [-9.574, 3.488, -18.678], [-4.934, 3.206, -18.558], [-2.869, 2.891, -17.809], [-9.005, 5.423, -17.662], [-2.765, 0.301, -17.47], [-10.983, 0.572, -17.031], [-11.921, 4.507, -15.928], [-8.32, 4.197, -15.958], [-10.269, 2.766, -15.737], [-5.677, 3.547, -15.938], [-2.307, 3.874, -15.65], [-2.004, 1.57, -14.198], [-5.952, 1.342, -14.246], [-3.872, 5.51, -14.222], [-8.043, 5.674, -14.052], [-0.03, 5.75, -13.876], [-10.028, 1.423, -13.766], [-5.969, 2.736, -12.153], [-2.03, 2.781, -12.057], [-7.956, 4.236, -12.045], [-4.006, 4.232, -12.082], [-0.04, 4.242, -11.953], [-10.006, 2.918, -11.875], [-5.994, 1.424, -10.06], [-2.02, 1.406, -10.024], [-10.01, 1.403, -9.962], [-4.017, 5.647, -10.062], [-7.979, 5.673, -10.04], [-0.013, 5.685, -9.985], [-6.006, 2.83, -8.036], [-2.015, 2.832, -8.027], [-10.012, 2.844, -7.995], [-8.006, 4.255, -8.026], [-4.012, 4.256, -8.03], [-0.001, 4.243, -8.004], [0.0, 0.0, -6.015], [-2.005, 1.418, -6.015], [-8.019, 0.0, -6.015], [-10.024, 1.418, -6.015], [-4.01, 0.0, -6.015], [-6.015, 1.418, -6.015], [-10.024, 2.835, -4.01], [0.0, 4.253, -4.01], [-6.015, 2.835, -4.01], [-8.019, 4.253, -4.01], [-2.005, 2.835, -4.01], [-4.01, 4.253, -4.01], [-8.019, 0.0, -2.005], [-10.024, 1.418, -2.005], [-4.01, 0.0, -2.005], [-6.015, 1.418, -2.005], [0.0, 0.0, -2.005], [-2.005, 1.418, -2.005], [-6.015, 2.835, 0.0], [-8.019, 4.253, 0.0], [-2.005, 2.835, 0.0], [-4.01, 4.253, 0.0], [-10.024, 2.835, 0.0], [-12.029, 4.253, 0.0], [-4.01, 0.0, 2.005], [-6.015, 1.418, 2.005], [0.0, 0.0, 2.005], [-2.005, 1.418, 2.005], [-8.019, 0.0, 2.005], [-10.024, 1.418, 2.005], [-2.005, 2.835, 4.01], [-4.01, 4.253, 4.01], [-10.024, 2.835, 4.01], [-12.029, 4.253, 4.01], [-6.015, 2.835, 4.01], [-8.019, 4.253, 4.01], [0.0, 0.0, 6.015], [-2.005, 1.418, 6.015], [-8.019, 0.0, 6.015], [-10.024, 1.418, 6.015], [-4.01, 0.0, 6.015], [-6.015, 1.418, 6.015], [-0.007, 4.232, 7.985], [-8.013, 4.25, 8.017], [-4.015, 4.256, 8.032], [-10.013, 2.835, 8.014], [-6.011, 2.825, 8.035], [-2.026, 2.828, 8.025], [-0.004, 5.7, 9.925], [-8.01, 5.658, 10.024], [-10.022, 1.418, 10.018], [-6.01, 1.403, 10.052], [-4.029, 5.645, 10.059], [-2.023, 1.415, 10.047], [-7.98, 4.154, 11.988], [-0.0, 4.323, 11.91], [-10.048, 2.861, 12.015], [-5.99, 2.697, 12.145], [-2.006, 2.916, 12.007], [-4.045, 4.237, 12.088], [-8.038, 5.76, 13.776], [-12.009, 5.779, 13.868], [-9.999, 1.492, 14.035], [-6.188, 1.554, 14.341], [-1.952, 1.55, 14.09], [-4.106, 5.582, 14.408], [-11.758, 4.191, 15.508], [-8.513, 2.112, 16.286], [-1.496, 3.029, 15.884], [-8.304, 4.956, 16.436], [-3.549, 3.799, 16.287], [-6.326, 4.811, 17.435], [-6.432, 2.661, 17.935], [-12.005, 5.387, 17.714], [-12.424, 2.251, 17.685], [-9.545, 4.903, 18.304], [-4.06, 1.822, 18.727], [-9.612, 2.743, 18.804], [-3.588, 4.936, 18.22], [-7.623, 2.557, 19.754], [-1.761, 4.728, 19.412], [-7.356, 5.566, 19.838], [-1.545, 2.532, 19.541], [-5.009, 6.15, 21.092], [-11.035, 2.715, 21.153], [-4.768, 3.948, 21.469], [-10.757, 5.691, 21.52], [-2.835, 3.498, 22.401], [-8.642, 5.427, 22.203], [-2.284, 6.281, 22.035], [-8.68, 3.291, 22.727]]}}], "notes_on_the_results": {"notes": ["the search could add or remove atoms at the chemical potentials given, as if from a reservoir, and the interface energy includes what that gained; had the two crystals been their only source, with pure elements left over, the same cells would give 0.84 J/m², or less if those elements reacted in turn", "the calculated gap is 0.2 to 0.4 eV narrower than the measured one"]}, "run_times": ["structure search with the learned potential PET-MAD, 3 runs (128 to 184 atoms): 600 to 1,267 s each on 16 vCPUs (AMD EPYC).", "r²SCAN relaxation in our DFT code, 3 runs (128 to 184 atoms): 253 to 385 s each on 16 vCPUs (AMD EPYC, Intel Xeon).", "r²SCAN single point in our DFT code (184 atoms): 293 s on 60 vCPUs (Intel Xeon).", "r²SCAN single point in our DFT code (169 atoms): 251 s on 60 vCPUs (Intel Xeon).", "r²SCAN single point in our DFT code (128 atoms): 181 s on 16 vCPUs (Intel Xeon)."]}